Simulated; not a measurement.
{"formula": "TaRhSn", "space_group": "F-43m", "property": "Bader charges", "method": {"name": "r²SCAN, with Bader's analysis of the density", "program": "our DFT code", "known_error": "In our tests on over 100 crystals, our DFT code's and VASP's mean charges of an element differed by 0.01 e in the median, and by about 0.3 e at most, in perchlorates, where our DFT code's match a calculation with all the electrons."}, "notes": ["A Bader charge is not an oxidation state: in a salt it's usually smaller, and in an alloy it also counts how the atoms share the space.", "Our own script averages the atoms' charges, and gives any maximum of the density on a bond between two like atoms of a non-metal or metalloid to those atoms.", "The values leave out spin–orbit coupling.", "The remaining notes are on the crystal's structure and ground state.", "In an intermetallic compound, boride, carbide or silicide of a transition metal, the gap in r²SCAN can be too wide as well as too narrow.", "With spin–orbit coupling a gap in r²SCAN is usually too narrow, so it needn't be nearer the real one than the gap without."], "structure": {"cell": {"a": 6.155}, "sites": [["Ta", "4a", 0, 0, 0], ["Rh", "4c", 0.25, 0.25, 0.25], ["Sn", "4b", 0.5, 0.5, 0.5]], "relaxed_in": "r²SCAN", "starting_structure": "a calculated one from the Materials Project"}, "values": {"mean_charges_e": {"Ta": 1.38, "Rh": -1.52, "Sn": 0.14}, "mean_basin_volumes_Å3": {"Ta": 16.1, "Rh": 21.4, "Sn": 20.8}}, "ground_state": {"method": "r²SCAN", "program": "our DFT code", "energy_above_hull_meV_per_atom": 0, "magnetic_order": "none"}, "run_times": {"this_property": ["Our DFT code, r²SCAN single point with Bader charges (3 atoms, 9×9×9 k-mesh): 5 s on 4 vCPUs (AMD EPYC)."]}}